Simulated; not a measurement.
{"formula": "SrZn3(CO3)4", "space_group": "R32", "property": "phonon spectrum", "method": {"name": "harmonic phonons by finite displacements in r²SCAN", "program": "Our DFT code for the forces and phonopy 4.13 for the interpolation, with our own scripts for the force constants and sums", "known_error": "In our tests of r²SCAN, 11 of 136 crystals with a measured structure had an imaginary mode, and in 7 crystals whose lowest mode was at 20i to 73i cm⁻¹, VASP's lay within 9 cm⁻¹ of it."}, "notes": ["The force constants are from frozen waves at 4 distinct wavevectors, on a superlattice that is at least 12 Å across.", "The LO–TO splitting is from Born charges and ε∞ found by perturbation theory in our DFT code with r²SCAN.", "The optical frequencies at Γ are without the shift of the longitudinal modes.", "The zone's boundary is listed only where a wave doubles the cell.", "The dispersion's lines are in the reciprocal axes of the conventional cell, and run from Γ up to the wave that doubles the primitive cell. A point with * is interpolated, which is least sure for the lowest branches, and can make a real mode imaginary. At ζ = 0 the longitudinal modes have their shift for that direction.", "A negative frequency is an imaginary one.", "Wavevectors q are in the reciprocal axes of the conventional cell. After ≡ comes the shortest equivalent one.", "The remaining notes are on the crystal's structure and ground state.", "The gap in r²SCAN is typically 20 to 30% too narrow, by our tests."], "caution": "Some of these results are doubtful; see the notes after them.", "values": {"has_imaginary_modes": true, "most_imaginary_frequency_cm-1": -46, "most_imaginary_at": "Γ", "highest_frequency_cm-1": 1603, "optical_frequencies_at_gamma_cm-1": [-46, 71, 71, 107, 111, 111, 122, 127, 138, 138, 168, 169, 169, 173, 173, 185, 198, 198, 214, 251, 251, 282, 282, 282, 303, 307, 307, 317, 337, 337, 352, 352, 384, 688, 688, 706, 706, 707, 716, 731, 731, 839, 853, 853, 862, 1085, 1104, 1104, 1118, 1394, 1394, 1408, 1408, 1427, 1481, 1506, 1506], "highest_longitudinal_frequency_at_gamma_cm-1": 1603, "frequencies_at_zone_boundary_cm-1": {"q = (1/2, 0, 1/2)": [25, 66, 82, 82, 89, 106, 116, 129, 138, 139, 145, 155, 157, 158, 168, 175, 180, 188, 190, 203, 209, 214, 244, 248, 259, 274, 287, 291, 293, 313, 323, 325, 337, 355, 370, 380, 690, 694, 699, 704, 706, 722, 728, 732, 846, 848, 857, 864, 1087, 1106, 1110, 1112, 1397, 1399, 1403, 1433, 1438, 1495, 1512, 1550], "q = (0, 1/2, 1) ≡ (1/2, 1/2, 0)": [28, 51, 86, 92, 104, 109, 119, 129, 139, 140, 150, 150, 158, 180, 181, 186, 190, 198, 203, 207, 210, 222, 228, 246, 247, 257, 283, 290, 294, 311, 317, 331, 331, 344, 358, 388, 691, 695, 698, 703, 707, 727, 728, 730, 840, 853, 856, 863, 1089, 1108, 1108, 1111, 1364, 1377, 1398, 1437, 1477, 1479, 1517, 1597], "q = (0, 0, 3/2) ≡ (0, 1, 1/2)": [85, 95, 95, 101, 101, 105, 110, 110, 120, 120, 140, 156, 158, 158, 180, 180, 202, 202, 213, 214, 233, 236, 244, 244, 244, 244, 261, 303, 303, 308, 311, 311, 324, 369, 369, 373, 690, 690, 696, 711, 711, 725, 731, 731, 845, 845, 858, 862, 1089, 1109, 1109, 1112, 1357, 1365, 1365, 1443, 1443, 1548, 1548, 1559]}, "dispersion_cm-1": {"(ζ, 0, 0)": {"ζ = 0": [-46, 0, 0, 0, 71, 74, 107, 111, 111, 122, 127, 138, 144, 168, 169, 170, 173, 185, 185, 197, 214, 226, 251, 270, 281, 282, 284, 303, 307, 317, 323, 337, 352, 352, 369, 384, 688, 688, 706, 706, 707, 716, 731, 733, 839, 853, 854, 862, 1085, 1104, 1105, 1118, 1394, 1408, 1408, 1427, 1452, 1481, 1506, 1603], "ζ = 3/4*": [26, 67, 82, 92, 101, 105, 115, 117, 131, 142, 151, 157, 170, 174, 180, 185, 188, 194, 200, 211, 218, 220, 231, 240, 245, 258, 264, 296, 304, 314, 316, 326, 335, 344, 365, 390, 686, 693, 699, 707, 710, 724, 729, 732, 840, 853, 856, 864, 1089, 1107, 1110, 1112, 1367, 1378, 1386, 1442, 1458, 1488, 1537, 1587], "ζ = 3/2": [28, 51, 86, 92, 104, 109, 119, 129, 139, 140, 150, 150, 158, 180, 181, 186, 190, 198, 203, 207, 210, 222, 228, 246, 247, 257, 283, 290, 294, 311, 317, 331, 331, 344, 358, 388, 691, 695, 698, 703, 707, 727, 728, 730, 840, 853, 856, 863, 1089, 1108, 1108, 1111, 1364, 1377, 1398, 1437, 1477, 1479, 1517, 1597]}, "(ζ, ζ, 0)": {"ζ = 0": [-46, 0, 0, 0, 71, 74, 107, 111, 111, 122, 127, 138, 144, 168, 169, 170, 173, 185, 185, 197, 214, 226, 251, 270, 281, 282, 284, 303, 307, 317, 323, 337, 352, 352, 369, 384, 688, 688, 706, 706, 707, 716, 731, 733, 839, 853, 854, 862, 1085, 1104, 1105, 1118, 1394, 1408, 1408, 1427, 1452, 1481, 1506, 1603], "ζ = 1/3*": [21, 43, 70, 92, 100, 103, 113, 129, 132, 141, 146, 153, 155, 172, 177, 183, 185, 195, 198, 206, 215, 224, 225, 248, 255, 265, 284, 293, 297, 316, 318, 330, 337, 347, 357, 387, 693, 693, 701, 702, 706, 724, 729, 730, 840, 853, 855, 863, 1088, 1107, 1108, 1113, 1375, 1382, 1399, 1435, 1473, 1478, 1514, 1598], "ζ = 1/2": [28, 51, 86, 92, 104, 109, 119, 129, 139, 140, 150, 150, 158, 180, 181, 186, 190, 198, 203, 207, 210, 222, 228, 246, 247, 257, 283, 290, 294, 311, 317, 331, 331, 344, 358, 388, 691, 695, 698, 703, 707, 727, 728, 730, 840, 853, 856, 863, 1089, 1108, 1108, 1111, 1364, 1377, 1398, 1437, 1477, 1479, 1517, 1597]}, "(0, 0, ζ)": {"ζ = 0": [-8, 0, 0, 0, 71, 71, 111, 111, 122, 125, 138, 138, 146, 169, 169, 171, 173, 173, 197, 197, 206, 214, 251, 251, 282, 282, 282, 307, 307, 310, 337, 337, 352, 352, 369, 384, 688, 688, 706, 706, 707, 716, 731, 731, 849, 853, 853, 869, 1085, 1104, 1104, 1118, 1394, 1394, 1408, 1408, 1427, 1485, 1506, 1506], "ζ = 3/4*": [47, 74, 77, 80, 97, 118, 123, 129, 134, 138, 141, 153, 157, 165, 168, 171, 187, 191, 194, 206, 208, 221, 240, 242, 247, 252, 268, 302, 303, 305, 319, 325, 349, 350, 369, 389, 682, 692, 701, 709, 709, 721, 731, 732, 842, 854, 855, 867, 1089, 1106, 1107, 1114, 1370, 1389, 1391, 1436, 1454, 1478, 1534, 1564], "ζ = 3/2": [85, 95, 95, 101, 101, 105, 110, 110, 120, 120, 140, 156, 158, 158, 180, 180, 202, 202, 213, 214, 233, 236, 244, 244, 244, 244, 261, 303, 303, 308, 311, 311, 324, 369, 369, 373, 690, 690, 696, 711, 711, 725, 731, 731, 845, 845, 858, 862, 1089, 1109, 1109, 1112, 1357, 1365, 1365, 1443, 1443, 1548, 1548, 1559]}}, "density_of_states": {"bin_width_cm-1": 100, "percent_of_modes": [8, 23, 16, 13, 0, 0, 4, 9, 7, 0, 2, 5, 0, 4, 6, 4, 0], "percent_imaginary": 0.1}, "mean_frequency_cm-1": null, "zero_point_energy_meV_per_atom": null, "vibrational_entropy_J_per_K_mol_atoms": null, "isochoric_heat_capacity_J_per_K_mol_atoms": null}, "structure": {"cell": {"a": 9.602, "c": 7.932}, "sites": [["Sr", "3a", 0, 0, 0], ["Zn", "9d", 0.5419, 0, 0], ["C", "3b", 0, 0, 0.5], ["C", "9e", 0.4543, 0, 0.5], ["O", "9e", 0.5895, 0, 0.5], ["O", "9e", 0.8657, 0, 0.5], ["O", "18f", 0.0096, 0.2099, 0.1882]], "relaxed_in": "r²SCAN", "starting_structure": "a calculated one from the Alexandria database"}, "ground_state": {"method": "r²SCAN", "program": "our DFT code", "energy_above_hull_meV_per_atom": 29, "magnetic_order": "none"}, "notes_on_the_results": {"notes": ["There are imaginary modes at 1 of the 4 wavevectors that were calculated. The lowest calculated mode is 46i cm⁻¹ at Γ. It has 53% of its kinetic energy on O, 30% on Sr and 15% on Zn. O moves furthest. So the crystal would distort at 0 K, unless zero-point motion prevents it. Heat can make such a structure stable, which harmonic phonons can't show.", "The sums over the modes don't count as values, since they need every mode to be real. With every imaginary mode taken as a real one of the same size, the sums over the zone give a mean frequency of 543 cm⁻¹, a zero-point energy of 101.0 meV per atom, and at 298 K an entropy of 18.4 and a heat capacity of 15.8 J/(K·mol of atoms). The lowest gap in the spectrum runs from 390 to 682 cm⁻¹."]}, "run_times": {"this_property": ["Our DFT code, r²SCAN single point, 27 runs (20 atoms, 4×4×4 k-mesh): 16 to 23 s each on 4 vCPUs (AMD EPYC), summing to 9.3 min.", "Our DFT code, r²SCAN single point, 75 runs (40 atoms, 32 k-points): 12 to 18 s each on 16 vCPUs, summing to 19 min.", "Our DFT code, r²SCAN DFPT permittivity and Born charges with their ground state (20 atoms, 54 k-points, further k-points of its own for the field's response): 13 s on 16 vCPUs (AMD EPYC).", "phonopy, phonon spectrum and thermal properties from given force constants (20 atoms): 4 s on 4 vCPUs (AMD EPYC).", "phonopy, phonon density of states from given force constants (20 atoms): 2 s on 4 vCPUs (AMD EPYC).", "phonopy, phonon dispersion from given force constants (20 atoms): 2 s on 4 vCPUs (AMD EPYC).", "Together these used 5.7 vCPU-hours."]}}